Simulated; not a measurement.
{"material": "ZrB₂ on SiGe(110)", "family": "metallic compounds on silicon and germanium", "design": {"semiconductor": "SiGe", "face": "(110)", "contact": "ZrB2"}, "name": "ZrB₂ on SiGe(110)", "semiconductor": "SiGe", "semiconductor_face": "(110)", "contact": "ZrB2", "contact_structure": "AlB₂ type", "contact_space_group": "P6/mmm", "spin": "none, so any magnetic order is left out", "terminating_element": null, "segregated_element": null, "method": "Periodic cells of alternating semiconductor and contact, each with two interfaces and its own orientation of the contact, which takes the strain. The learned potential PET-MAD chose each cell's endings and arrangement. Our DFT code then relaxed all but the semiconductor's middle in r²SCAN (PAW, 480 eV). A barrier joins r²SCAN's Fermi level to the bulk's HSE06 band edges through the electrostatic potential in that middle, with spin–orbit coupling in the valence edge. It and the interface energy are means of the cell's two interfaces. The interface energy is against the bulk semiconductor and the strained contact, whose strain energy is the learned potential's, at the chemical potentials given, which are in the middle of any range that is left free, and against the pure element for any added atoms. That with no reservoir has each cell at the potentials that favour it least, of those that the two crystals allow. A relaxation has settled once its forces are under 0.12 eV/Å and the next step promises under 0.03 eV, or once they are under 0.35 eV/Å and two steps have gained under 0.03 eV.", "check_against_measurements": {"summary": "This method failed its comparison with measurements on such contacts. Against published barriers of 12 compound contacts on Si and Ge, half of them sputtered nitrides and most with one reading, it was 0.30 eV off (root mean square). The difference between two contacts was 0.36 eV off, which is worse than the 0.26 eV of predicting none, and had the right sign in only 7 of 18 pairs that differ by 0.2 eV or more. Three of the nitrides, including the worst miss, had an amorphous layer at the interface, which the calculation lacks, but it fails without them too. SiGe and interface energies are unchecked. So these values are this method's, and aren't known to be a real contact's.", "properties": {}}, "notes": ["every interface is clean and at 0 K; the search lets the outer 3 to 4 Å of each crystal mix, which for a reactive metal can take up most or all of the contact, as that may be only 11 Å thick", "the search is short and can miss the lowest arrangement, and the barriers have no image lowering or band bending", "the k-mesh is shifted to leave out the zone's centre, so states at a band's very edge aren't sampled; a negative barrier means that the Fermi level lies in the band, and its size is rough", "VASP supplied the band edges' small steps from the k-mesh to the true extrema, and the spin–orbit shift", "SiGe is an ordered crystal, which stands for the alloy with equal parts"], "electron_barrier_eV": 0.57, "hole_barrier_eV": 0.47, "hse06_band_gap_eV": 1.03, "interface_energy_J_per_m2": 1.36, "interface_energy_with_no_reservoir_J_per_m2": 2.82, "values_are": "means over the cells", "cells_without_a_result": 0, "barrier_standard_error_eV": 0.08, "barrier_standard_error_is": "from the 0.14 eV by which such a contact's cells usually scatter", "chemical_potentials_against_the_elements_eV": {"Si": 0.01, "Ge": 0.01, "Zr": -1.61, "B": -0.8}, "cells": [{"contact_face": "(0001)", "contact_strains_percent": [1.1, -1.0], "area_angstrom2": 87.0, "formula": "B80Ge53Si51Zr50", "electron_barrier_eV": 0.57, "hole_barrier_eV": 0.47, "interface_energy_J_per_m2": 1.35, "k_mesh": [6, 2, 1], "largest_force_eV_per_angstrom": 0.042, "relaxation_settled": true, "thickest_mixed_layer_angstrom": 0.0, "contact_atoms": 130, "contact_atoms_over_3.6_angstrom_from_the_semiconductors": 110, "structure_from_the_learned_potential": {"lattice_angstrom": [[0.0, 5.545, 0.0], [-15.682, 0.0, 0.0], [-7.064, 2.748, 42.324]], "species": ["B", "B", "B", "B", "B", "B", "B", "B", "B", "B", "B", "B", "B", "B", "B", "B", "B", "B", "B", "B", "Zr", "Zr", "Zr", "Zr", "Zr", "Zr", "Zr", "Zr", "Zr", "Zr", "Ge", "Ge", "Si", "Si", "Si", "Ge", "Ge", "Ge", "Ge", "Ge", "Si", "Si", "Ge", "Si", "Ge", "Si", "Si", "Si", "Ge", "Ge", "Si", "Si", "Ge", "Ge", "Si", "Si", "Si", "Si", "Ge", "Ge", "Ge", "Ge", "Si", "Si", "Si", "Si", "Ge", "Ge", "Ge", "Ge", "Si", "Si", "Si", "Si", "Ge", "Ge", "Ge", "Ge", "Si", "Si", "Si", "Si", "Ge", "Ge", "Ge", "Ge", "Si", "Si", "Si", "Si", "Ge", "Ge", "Ge", "Ge", "Si", "Si", "Si", "Si", "Ge", "Ge", "Ge", "Ge", "Si", "Si", "Si", "Si", "Ge", "Ge", "Ge", "Ge", "Ge", "Ge", "Si", "Si", "Ge", "Ge", "Si", "Si", "Si", "Si", "Ge", "Ge", "Si", "Si", "Ge", "Ge", "Ge", "Ge", "Si", "Si", "Si", "Si", "Ge", "Ge", "Zr", "Zr", "Zr", "Zr", "Zr", "Zr", "Zr", "Zr", "Zr", "Zr", "B", "B", "B", "B", "B", "B", "B", "B", "B", "B", "B", "B", "B", "B", "B", "B", "B", "B", "B", "B", "Zr", "Zr", "Zr", "Zr", "Zr", "Zr", "Zr", "Zr", "Zr", "Zr", "B", "B", "B", "B", "B", "B", "B", "B", "B", "B", "B", "B", "B", "B", "B", "B", "B", "B", "B", "B", "Zr", "Zr", "Zr", "Zr", "Zr", "Zr", "Zr", "Zr", "Zr", "Zr", "B", "B", "B", "B", "B", "B", "B", "B", "B", "B", "B", "B", "B", "B", "B", "B", "B", "B", "B", "B", "Zr", "Zr", "Zr", "Zr", "Zr", "Zr", "Zr", "Zr", "Zr", "Zr"], "cartesian_positions_angstrom": [[-10.972, 4.429, -15.848], [-4.692, 4.427, -15.849], [-4.703, 2.552, -15.848], [-10.961, 2.552, -15.846], [-1.552, 2.517, -15.844], [-14.111, 2.518, -15.842], [-3.122, 1.611, -15.841], [-12.539, 1.612, -15.839], [-3.119, 5.323, -15.837], [-12.543, 5.324, -15.836], [-9.401, 5.35, -15.831], [-6.264, 5.35, -15.83], [-1.548, 4.392, -15.831], [-9.394, 1.658, -15.828], [-14.114, 4.393, -15.83], [-7.833, 4.425, -15.826], [-6.269, 1.659, -15.826], [-15.673, 1.596, -15.822], [-7.832, 2.575, -15.818], [-15.673, 5.299, -15.808], [-3.125, 3.455, -14.221], [-12.537, 3.454, -14.22], [-6.222, 3.539, -14.126], [-9.441, 3.533, -14.122], [-15.674, 3.402, -14.105], [-4.698, 0.726, -14.096], [-7.834, 0.713, -14.077], [-10.952, 0.732, -14.085], [-14.095, 0.697, -14.041], [-1.562, 0.697, -14.04], [-11.88, 4.591, -11.978], [-3.784, 4.589, -11.975], [-9.084, 2.034, -11.936], [-1.854, 2.864, -11.917], [-13.827, 2.869, -11.919], [-6.489, 2.027, -11.906], [-7.859, 4.262, -11.888], [-15.68, 4.611, -11.76], [-13.709, 1.542, -9.866], [-1.963, 1.541, -9.861], [-11.777, 0.075, -9.857], [-3.883, 5.604, -9.844], [-9.72, 1.268, -9.768], [-15.678, 0.182, -9.729], [-5.943, 1.226, -9.704], [-7.846, 5.315, -9.718], [-9.823, 2.724, -7.86], [-5.857, 2.728, -7.844], [-11.753, 4.186, -7.898], [-3.912, 4.175, -7.887], [-13.72, 2.838, -7.856], [-1.948, 2.831, -7.849], [-15.676, 4.228, -7.836], [-7.843, 4.029, -7.756], [-11.767, -0.01, -5.897], [-7.842, -0.009, -5.883], [-3.91, -0.01, -5.895], [0.004, 0.032, -5.866], [-13.713, 1.41, -5.903], [-9.816, 1.369, -5.879], [-5.862, 1.366, -5.871], [-1.959, 1.406, -5.898], [-9.802, 2.772, -3.921], [-5.881, 2.772, -3.921], [-1.96, 2.772, -3.921], [-13.722, 2.772, -3.921], [-11.762, 4.158, -3.921], [-7.841, 4.158, -3.921], [-3.921, 4.158, -3.921], [0.0, 4.158, -3.921], [-7.841, 0.0, -1.96], [-3.921, 0.0, -1.96], [0.0, 0.0, -1.96], [-11.762, 0.0, -1.96], [-9.802, 1.386, -1.96], [-5.881, 1.386, -1.96], [-1.96, 1.386, -1.96], [-13.722, 1.386, -1.96], [-5.881, 2.772, 0.0], [-1.96, 2.772, 0.0], [-13.722, 2.772, 0.0], [-9.802, 2.772, 0.0], [-7.841, 4.158, 0.0], [-3.921, 4.158, 0.0], [0.0, 4.158, 0.0], [-11.762, 4.158, 0.0], [-3.921, 0.0, 1.96], [0.0, 0.0, 1.96], [-11.762, 0.0, 1.96], [-7.841, 0.0, 1.96], [-5.881, 1.386, 1.96], [-1.96, 1.386, 1.96], [-13.722, 1.386, 1.96], [-9.802, 1.386, 1.96], [-1.96, 2.772, 3.921], [-13.722, 2.772, 3.921], [-9.802, 2.772, 3.921], [-5.881, 2.772, 3.921], [-3.921, 4.158, 3.921], [0.0, 4.158, 3.921], [-11.762, 4.158, 3.921], [-7.841, 4.158, 3.921], [0.003, -0.013, 5.896], [-11.765, 0.031, 5.865], [-7.85, -0.014, 5.897], [-3.924, -0.013, 5.884], [-1.946, 1.366, 5.876], [-13.729, 1.404, 5.897], [-9.797, 1.404, 5.898], [-5.899, 1.366, 5.876], [-3.925, 4.023, 7.756], [-11.765, 4.221, 7.83], [-13.723, 2.829, 7.847], [-9.81, 2.829, 7.848], [-15.688, 4.174, 7.89], [-7.842, 4.173, 7.892], [-5.907, 2.716, 7.858], [-1.944, 2.717, 7.858], [-3.927, 5.304, 9.72], [-11.769, 0.173, 9.721], [-2.038, 1.243, 9.755], [-5.813, 1.245, 9.756], [-7.872, 5.605, 9.849], [-15.662, 5.604, 9.847], [-13.734, 1.531, 9.854], [-9.8, 1.53, 9.854], [-11.758, 4.6, 11.752], [-3.922, 4.208, 11.868], [-9.916, 2.854, 11.906], [-13.612, 2.853, 11.908], [-5.162, 1.996, 11.92], [-2.676, 2.0, 11.92], [-15.544, 4.574, 11.965], [-7.977, 4.571, 11.966], [-13.34, 0.667, 14.022], [-10.184, 0.668, 14.023], [-7.042, 0.707, 14.07], [-0.801, 0.709, 14.071], [-3.92, 0.686, 14.06], [-11.764, 3.373, 14.091], [-5.53, 3.506, 14.108], [-2.312, 3.507, 14.109], [-8.624, 3.424, 14.205], [-14.903, 3.426, 14.206], [-11.763, 5.271, 15.79], [-3.921, 2.548, 15.806], [-11.762, 1.568, 15.804], [-10.203, 4.365, 15.812], [-13.322, 4.366, 15.812], [-3.921, 4.396, 15.812], [-5.482, 1.63, 15.814], [-2.359, 1.63, 15.816], [-5.49, 5.321, 15.816], [-2.353, 5.322, 15.817], [-8.632, 5.296, 15.819], [-14.894, 5.297, 15.82], [-14.896, 1.583, 15.823], [-8.628, 1.582, 15.822], [-10.2, 2.488, 15.826], [-13.325, 2.489, 15.827], [-7.049, 2.523, 15.832], [-7.06, 4.401, 15.832], [-0.782, 4.401, 15.833], [-0.793, 2.524, 15.834], [-13.326, 0.664, 17.588], [-11.762, 3.436, 17.593], [-0.785, 0.683, 17.596], [-14.895, 3.448, 17.602], [-3.921, 0.695, 17.594], [-2.356, 3.462, 17.598], [-7.056, 0.682, 17.595], [-5.485, 3.462, 17.598], [-10.197, 0.663, 17.587], [-8.628, 3.446, 17.601], [-11.76, 1.6, 19.372], [-10.193, 4.373, 19.373], [-14.895, 1.606, 19.374], [-13.328, 4.375, 19.374], [-2.351, 1.613, 19.376], [-0.782, 4.383, 19.375], [-5.488, 1.611, 19.375], [-3.92, 4.386, 19.376], [-8.626, 1.602, 19.373], [-7.056, 4.38, 19.374], [-11.761, 5.289, 19.373], [-10.193, 2.516, 19.374], [-14.896, 5.295, 19.375], [-13.328, 2.518, 19.374], [-2.352, 5.301, 19.375], [-0.783, 2.527, 19.375], [-5.488, 5.3, 19.375], [-3.92, 2.529, 19.376], [-8.625, 5.292, 19.374], [-7.056, 2.523, 19.374], [-13.328, 0.679, 21.155], [-11.76, 3.449, 21.152], [-0.782, 0.683, 21.155], [-14.896, 3.454, 21.154], [-3.919, 0.681, 21.155], [-2.351, 3.456, 21.154], [-7.056, 0.676, 21.155], [-5.488, 3.452, 21.153], [-10.192, 0.675, 21.155], [-8.624, 3.447, 21.152], [-11.759, 1.609, 22.934], [-10.19, 4.376, 22.934], [-14.896, 1.615, 22.934], [-13.328, 4.385, 22.934], [-2.35, 1.612, 22.934], [-0.782, 4.386, 22.934], [-5.488, 1.604, 22.934], [-3.92, 4.379, 22.935], [-8.622, 1.602, 22.934], [-7.055, 4.373, 22.935], [-11.76, 5.297, 22.934], [-10.191, 2.521, 22.934], [-14.896, 5.302, 22.934], [-13.328, 2.529, 22.935], [-2.35, 5.3, 22.935], [-0.782, 2.53, 22.934], [-5.487, 5.291, 22.934], [-3.919, 2.524, 22.935], [-8.622, 5.289, 22.934], [-7.055, 2.518, 22.935], [-13.331, 0.692, 24.714], [-11.76, 3.457, 24.716], [-0.778, 0.693, 24.714], [-14.896, 3.47, 24.719], [-3.921, 0.678, 24.71], [-2.349, 3.458, 24.716], [-7.054, 0.666, 24.716], [-5.49, 3.439, 24.722], [-10.187, 0.676, 24.709], [-8.618, 3.438, 24.721]]}, "structure_relaxed_in_r2scan": {"lattice_angstrom": [[0.0, 5.545, 0.0], [-15.682, 0.0, 0.0], [-7.063, 2.75, 42.318]], "species": ["B", "B", "B", "B", "B", "B", "B", "B", "B", "B", "B", "B", "B", "B", "B", "B", "B", "B", "B", "B", "Zr", "Zr", "Zr", "Zr", "Zr", "Zr", "Zr", "Zr", "Zr", "Zr", "Ge", "Ge", "Si", "Si", "Si", "Ge", "Ge", "Ge", "Ge", "Ge", "Si", "Si", "Ge", "Si", "Ge", "Si", "Si", "Si", "Ge", "Ge", "Si", "Si", "Ge", "Ge", "Si", "Si", "Si", "Si", "Ge", "Ge", "Ge", "Ge", "Si", "Si", "Si", "Si", "Ge", "Ge", "Ge", "Ge", "Si", "Si", "Si", "Si", "Ge", "Ge", "Ge", "Ge", "Si", "Si", "Si", "Si", "Ge", "Ge", "Ge", "Ge", "Si", "Si", "Si", "Si", "Ge", "Ge", "Ge", "Ge", "Si", "Si", "Si", "Si", "Ge", "Ge", "Ge", "Ge", "Si", "Si", "Si", "Si", "Ge", "Ge", "Ge", "Ge", "Ge", "Ge", "Si", "Si", "Ge", "Ge", "Si", "Si", "Si", "Si", "Ge", "Ge", "Si", "Si", "Ge", "Ge", "Ge", "Ge", "Si", "Si", "Si", "Si", "Ge", "Ge", "Zr", "Zr", "Zr", "Zr", "Zr", "Zr", "Zr", "Zr", "Zr", "Zr", "B", "B", "B", "B", "B", "B", "B", "B", "B", "B", "B", "B", "B", "B", "B", "B", "B", "B", "B", "B", "Zr", "Zr", "Zr", "Zr", "Zr", "Zr", "Zr", "Zr", "Zr", "Zr", "B", "B", "B", "B", "B", "B", "B", "B", "B", "B", "B", "B", "B", "B", "B", "B", "B", "B", "B", "B", "Zr", "Zr", "Zr", "Zr", "Zr", "Zr", "Zr", "Zr", "Zr", "Zr", "B", "B", "B", "B", "B", "B", "B", "B", "B", "B", "B", "B", "B", "B", "B", "B", "B", "B", "B", "B", "Zr", "Zr", "Zr", "Zr", "Zr", "Zr", "Zr", "Zr", "Zr", "Zr"], "cartesian_positions_angstrom": [[-10.974, 4.425, -15.853], [-4.695, 4.424, -15.855], [-4.704, 2.548, -15.846], [-10.965, 2.547, -15.847], [-1.553, 2.509, -15.842], [-14.114, 2.509, -15.841], [-3.123, 1.603, -15.838], [-12.544, 1.603, -15.836], [-3.122, 5.318, -15.845], [-12.545, 5.319, -15.843], [-9.404, 5.349, -15.829], [-6.266, 5.35, -15.83], [-1.551, 4.385, -15.829], [-9.398, 1.65, -15.837], [-14.117, 4.386, -15.829], [-7.835, 4.42, -15.83], [-6.271, 1.652, -15.837], [-15.675, 1.586, -15.816], [-7.835, 2.577, -15.824], [-15.675, 5.297, -15.818], [-3.136, 3.45, -14.205], [-12.532, 3.45, -14.204], [-6.222, 3.525, -14.125], [-9.451, 3.519, -14.122], [-15.675, 3.407, -14.109], [-4.701, 0.718, -14.108], [-7.838, 0.71, -14.093], [-10.962, 0.721, -14.101], [-14.096, 0.688, -14.049], [-1.572, 0.689, -14.05], [-11.858, 4.574, -11.964], [-3.802, 4.594, -11.97], [-9.057, 2.018, -11.914], [-1.867, 2.856, -11.896], [-13.809, 2.858, -11.895], [-6.523, 2.008, -11.902], [-7.866, 4.281, -11.875], [-15.679, 4.564, -11.744], [-13.707, 1.533, -9.852], [-1.961, 1.535, -9.848], [-11.782, 0.06, -9.835], [-3.874, 5.592, -9.824], [-9.732, 1.277, -9.753], [-15.676, 0.17, -9.719], [-5.932, 1.236, -9.694], [-7.846, 5.345, -9.698], [-9.821, 2.734, -7.845], [-5.858, 2.738, -7.831], [-11.756, 4.185, -7.876], [-3.911, 4.174, -7.868], [-13.721, 2.835, -7.843], [-1.945, 2.829, -7.837], [-15.676, 4.228, -7.83], [-7.843, 4.042, -7.751], [-11.766, -0.004, -5.889], [-7.841, -0.005, -5.879], [-3.911, -0.005, -5.888], [0.005, 0.03, -5.862], [-13.714, 1.408, -5.897], [-9.816, 1.371, -5.875], [-5.863, 1.37, -5.869], [-1.959, 1.404, -5.893], [-9.802, 2.772, -3.921], [-5.881, 2.772, -3.921], [-1.96, 2.772, -3.921], [-13.722, 2.772, -3.921], [-11.762, 4.158, -3.921], [-7.841, 4.158, -3.921], [-3.921, 4.158, -3.921], [0.0, 4.158, -3.921], [-7.841, 0.0, -1.96], [-3.921, 0.0, -1.96], [0.0, 0.0, -1.96], [-11.762, 0.0, -1.96], [-9.802, 1.386, -1.96], [-5.881, 1.386, -1.96], [-1.96, 1.386, -1.96], [-13.722, 1.386, -1.96], [-5.881, 2.772, 0.0], [-1.96, 2.772, 0.0], [-13.722, 2.772, 0.0], [-9.802, 2.772, 0.0], [-7.841, 4.158, 0.0], [-3.921, 4.158, 0.0], [0.0, 4.158, 0.0], [-11.762, 4.158, 0.0], [-3.921, 0.0, 1.96], [0.0, 0.0, 1.96], [-11.762, 0.0, 1.96], [-7.841, 0.0, 1.96], [-5.881, 1.386, 1.96], [-1.96, 1.386, 1.96], [-13.722, 1.386, 1.96], [-9.802, 1.386, 1.96], [-1.96, 2.772, 3.921], [-13.722, 2.772, 3.921], [-9.802, 2.772, 3.921], [-5.881, 2.772, 3.921], [-3.921, 4.158, 3.921], [0.0, 4.158, 3.921], [-11.762, 4.158, 3.921], [-7.841, 4.158, 3.921], [0.004, -0.006, 5.888], [-11.764, 0.031, 5.86], [-7.848, -0.006, 5.888], [-3.922, -0.006, 5.879], [-1.947, 1.37, 5.875], [-13.729, 1.404, 5.894], [-9.798, 1.404, 5.894], [-5.898, 1.371, 5.875], [-3.923, 4.041, 7.752], [-11.765, 4.222, 7.824], [-13.72, 2.83, 7.837], [-9.809, 2.83, 7.837], [-15.687, 4.177, 7.87], [-7.842, 4.176, 7.87], [-5.902, 2.731, 7.846], [-1.944, 2.731, 7.846], [-3.923, 5.34, 9.701], [-11.764, 0.161, 9.712], [-2.024, 1.258, 9.743], [-5.822, 1.257, 9.743], [-7.874, 5.592, 9.827], [-15.654, 5.593, 9.827], [-13.733, 1.524, 9.842], [-9.795, 1.523, 9.842], [-11.76, 4.551, 11.734], [-3.92, 4.234, 11.859], [-9.892, 2.841, 11.887], [-13.627, 2.846, 11.885], [-5.147, 2.0, 11.9], [-2.7, 1.999, 11.901], [-15.576, 4.56, 11.955], [-7.95, 4.561, 11.956], [-13.34, 0.666, 14.037], [-10.181, 0.666, 14.036], [-7.049, 0.699, 14.086], [-0.793, 0.7, 14.088], [-3.921, 0.69, 14.076], [-11.761, 3.385, 14.098], [-5.534, 3.497, 14.109], [-2.306, 3.498, 14.108], [-8.617, 3.426, 14.194], [-14.905, 3.428, 14.193], [-11.761, 5.275, 15.806], [-3.92, 2.554, 15.812], [-11.761, 1.564, 15.803], [-10.202, 4.363, 15.817], [-13.319, 4.363, 15.817], [-3.92, 4.397, 15.816], [-5.484, 1.628, 15.824], [-2.357, 1.629, 15.824], [-5.488, 5.326, 15.815], [-2.352, 5.327, 15.816], [-8.631, 5.296, 15.83], [-14.892, 5.297, 15.83], [-14.893, 1.58, 15.823], [-8.63, 1.579, 15.824], [-10.2, 2.486, 15.83], [-13.322, 2.487, 15.829], [-7.05, 2.524, 15.834], [-7.059, 4.402, 15.841], [-0.781, 4.403, 15.84], [-0.79, 2.525, 15.833], [-13.324, 0.665, 17.598], [-11.761, 3.436, 17.598], [-0.786, 0.684, 17.604], [-14.895, 3.447, 17.604], [-3.92, 0.694, 17.596], [-2.352, 3.461, 17.6], [-7.054, 0.682, 17.604], [-5.488, 3.46, 17.6], [-10.198, 0.663, 17.597], [-8.627, 3.446, 17.604], [-11.761, 1.599, 19.374], [-10.193, 4.37, 19.377], [-14.895, 1.604, 19.375], [-13.328, 4.372, 19.377], [-2.352, 1.61, 19.375], [-0.782, 4.38, 19.378], [-5.488, 1.609, 19.376], [-3.92, 4.382, 19.376], [-8.627, 1.6, 19.375], [-7.058, 4.376, 19.377], [-11.761, 5.289, 19.374], [-10.193, 2.518, 19.378], [-14.897, 5.296, 19.376], [-13.328, 2.52, 19.376], [-2.352, 5.302, 19.375], [-0.784, 2.528, 19.377], [-5.487, 5.3, 19.375], [-3.92, 2.529, 19.376], [-8.625, 5.292, 19.375], [-7.056, 2.525, 19.377], [-13.328, 0.678, 21.153], [-11.761, 3.447, 21.152], [-0.784, 0.682, 21.153], [-14.897, 3.453, 21.151], [-3.92, 0.681, 21.154], [-2.351, 3.454, 21.153], [-7.056, 0.675, 21.154], [-5.489, 3.45, 21.153], [-10.193, 0.674, 21.154], [-8.623, 3.446, 21.152], [-11.759, 1.604, 22.928], [-10.19, 4.373, 22.93], [-14.897, 1.61, 22.93], [-13.329, 4.381, 22.93], [-2.352, 1.607, 22.928], [-0.782, 4.383, 22.93], [-5.489, 1.6, 22.929], [-3.922, 4.376, 22.93], [-8.624, 1.598, 22.929], [-7.056, 4.371, 22.932], [-11.761, 5.298, 22.929], [-10.192, 2.52, 22.93], [-14.897, 5.302, 22.93], [-13.33, 2.528, 22.93], [-2.351, 5.3, 22.929], [-0.782, 2.53, 22.931], [-5.488, 5.292, 22.93], [-3.92, 2.523, 22.929], [-8.623, 5.291, 22.928], [-7.056, 2.517, 22.931], [-13.33, 0.688, 24.705], [-11.762, 3.454, 24.701], [-0.783, 0.689, 24.704], [-14.898, 3.467, 24.709], [-3.922, 0.675, 24.702], [-2.35, 3.456, 24.701], [-7.056, 0.664, 24.707], [-5.493, 3.437, 24.707], [-10.189, 0.674, 24.701], [-8.619, 3.436, 24.708]]}}, {"contact_face": "(0001)", "contact_strains_percent": [3.1, 1.1], "area_angstrom2": 108.7, "formula": "B96Ge66Si64Zr60", "electron_barrier_eV": 0.56, "hole_barrier_eV": 0.48, "interface_energy_J_per_m2": 1.29, "k_mesh": [6, 2, 1], "largest_force_eV_per_angstrom": 0.041, "relaxation_settled": true, "thickest_mixed_layer_angstrom": 0.0, "contact_atoms": 156, "contact_atoms_over_3.6_angstrom_from_the_semiconductors": 132, "structure_from_the_learned_potential": {"lattice_angstrom": [[0.0, 5.545, 0.0], [-19.603, 0.0, 0.0], [7.521, -2.77, 42.124]], "species": ["B", "B", "B", "B", "B", "B", "B", "B", "B", "B", "B", "B", "B", "B", "B", "B", "B", "B", "B", "B", "B", "B", "B", "B", "Zr", "Zr", "Zr", "Zr", "Zr", "Zr", "Zr", "Zr", "Zr", "Zr", "Zr", "Zr", "Ge", "Ge", "Si", "Si", "Si", "Si", "Si", "Ge", "Ge", "Ge", "Si", "Ge", "Ge", "Si", "Ge", "Ge", "Ge", "Si", "Si", "Si", "Si", "Si", "Ge", "Ge", "Si", "Si", "Si", "Ge", "Ge", "Ge", "Si", "Si", "Si", "Si", "Si", "Ge", "Ge", "Ge", "Ge", "Ge", "Si", "Si", "Si", "Si", "Si", "Ge", "Ge", "Ge", "Ge", "Ge", "Si", "Si", "Si", "Si", "Si", "Ge", "Ge", "Ge", "Ge", "Ge", "Si", "Si", "Si", "Si", "Si", "Ge", "Ge", "Ge", "Ge", "Ge", "Si", "Si", "Si", "Si", "Si", "Ge", "Ge", "Ge", "Ge", "Ge", "Si", "Si", "Si", "Si", "Si", "Ge", "Ge", "Ge", "Ge", "Ge", "Si", "Si", "Si", "Si", "Si", "Ge", "Ge", "Ge", "Ge", "Ge", "Ge", "Ge", "Si", "Ge", "Si", "Ge", "Si", "Ge", "Si", "Si", "Si", "Si", "Si", "Ge", "Ge", "Ge", "Ge", "Si", "Si", "Ge", "Ge", "Ge", "Ge", "Ge", "Si", "Si", "Si", "Si", "Ge", "Ge", "Zr", "Zr", "Zr", "Zr", "Zr", "Zr", "Zr", "Zr", "Zr", "Zr", "Zr", "Zr", "B", "B", "B", "B", "B", "B", "B", "B", "B", "B", "B", "B", "B", "B", "B", "B", "B", "B", "B", "B", "B", "B", "B", "B", "Zr", "Zr", "Zr", "Zr", "Zr", "Zr", "Zr", "Zr", "Zr", "Zr", "Zr", "Zr", "B", "B", "B", "B", "B", "B", "B", "B", "B", "B", "B", "B", "B", "B", "B", "B", "B", "B", "B", "B", "B", "B", "B", "B", "Zr", "Zr", "Zr", "Zr", "Zr", "Zr", "Zr", "Zr", "Zr", "Zr", "Zr", "Zr", "B", "B", "B", "B", "B", "B", "B", "B", "B", "B", "B", "B", "B", "B", "B", "B", "B", "B", "B", "B", "B", "B", "B", "B", "Zr", "Zr", "Zr", "Zr", "Zr", "Zr", "Zr", "Zr", "Zr", "Zr", "Zr", "Zr"], "cartesian_positions_angstrom": [[-12.411, 4.333, -15.811], [-18.932, 4.331, -15.812], [-12.426, 2.467, -15.809], [-18.918, 2.465, -15.809], [-9.145, 2.426, -15.781], [-2.596, 2.424, -15.782], [-10.779, 5.24, -15.791], [-10.776, 1.51, -15.792], [-0.963, 1.508, -15.793], [-0.962, 5.237, -15.793], [-14.05, 1.562, -15.797], [-17.294, 1.56, -15.797], [-14.045, 5.266, -15.795], [-17.301, 5.265, -15.796], [-15.672, 4.326, -15.794], [-2.602, 4.291, -15.765], [-9.136, 4.292, -15.764], [-15.673, 2.49, -15.783], [-5.87, 2.417, -15.737], [-7.504, 1.485, -15.735], [-4.234, 1.484, -15.736], [-7.507, 5.205, -15.727], [-4.234, 5.204, -15.728], [-5.868, 4.271, -15.718], [-10.806, 3.366, -14.206], [-0.935, 3.363, -14.208], [-13.999, 3.445, -14.112], [-17.343, 3.443, -14.112], [-7.545, 3.309, -14.073], [-4.194, 3.308, -14.074], [-15.671, 0.623, -14.069], [-12.438, 0.645, -14.08], [-18.903, 0.643, -14.081], [-9.178, 0.608, -14.008], [-2.558, 0.606, -14.009], [-5.868, 0.591, -13.978], [-0.24, 4.522, -11.986], [-11.502, 4.515, -11.979], [-14.426, 1.954, -11.938], [-16.915, 1.949, -11.936], [-9.54, 2.816, -11.904], [-2.206, 2.819, -11.906], [-5.872, 2.847, -11.881], [-15.668, 4.164, -11.898], [-7.716, 4.596, -11.762], [-4.026, 4.597, -11.763], [-0.052, 5.579, -9.878], [-1.984, 1.51, -9.856], [-9.765, 1.508, -9.855], [-11.698, 5.578, -9.875], [-5.875, 1.577, -9.801], [-13.778, 1.2, -9.778], [-17.573, 1.199, -9.777], [-15.675, 5.26, -9.74], [-7.8, 0.16, -9.718], [-3.951, 0.161, -9.719], [-13.69, 2.688, -7.878], [-17.666, 2.688, -7.88], [-19.6, 4.157, -7.907], [-11.753, 4.157, -7.905], [-1.97, 2.82, -7.853], [-9.783, 2.818, -7.853], [-5.877, 2.876, -7.812], [-7.84, 4.232, -7.815], [-3.912, 4.233, -7.815], [-15.677, 3.991, -7.77], [-11.756, -0.025, -5.906], [-7.845, 0.042, -5.856], [-3.913, 0.042, -5.856], [-0.002, -0.024, -5.907], [-15.681, -0.029, -5.898], [-13.703, 1.356, -5.881], [-9.811, 1.404, -5.896], [-5.878, 1.419, -5.889], [-1.944, 1.405, -5.897], [-17.654, 1.357, -5.882], [-9.802, 2.772, -3.921], [-5.881, 2.772, -3.921], [-1.96, 2.772, -3.921], [-17.643, 2.772, -3.921], [-13.722, 2.772, -3.921], [-11.762, 4.158, -3.921], [-7.841, 4.158, -3.921], [-3.921, 4.158, -3.921], [0.0, 4.158, -3.921], [-15.682, 4.158, -3.921], [-7.841, 0.0, -1.96], [-3.921, 0.0, -1.96], [0.0, 0.0, -1.96], [-15.682, 0.0, -1.96], [-11.762, 0.0, -1.96], [-9.802, 1.386, -1.96], [-5.881, 1.386, -1.96], [-1.96, 1.386, -1.96], [-17.643, 1.386, -1.96], [-13.722, 1.386, -1.96], [-5.881, 2.772, 0.0], [-1.96, 2.772, 0.0], [-17.643, 2.772, 0.0], [-13.722, 2.772, 0.0], [-9.802, 2.772, 0.0], [-7.841, 4.158, 0.0], [-3.921, 4.158, 0.0], [0.0, 4.158, 0.0], [-15.682, 4.158, 0.0], [-11.762, 4.158, 0.0], [-3.921, 0.0, 1.96], [0.0, 0.0, 1.96], [-15.682, 0.0, 1.96], [-11.762, 0.0, 1.96], [-7.841, 0.0, 1.96], [-5.881, 1.386, 1.96], [-1.96, 1.386, 1.96], [-17.643, 1.386, 1.96], [-13.722, 1.386, 1.96], [-9.802, 1.386, 1.96], [-1.96, 2.772, 3.921], [-17.643, 2.772, 3.921], [-13.722, 2.772, 3.921], [-9.802, 2.772, 3.921], [-5.881, 2.772, 3.921], [-3.921, 4.158, 3.921], [0.0, 4.158, 3.921], [-15.682, 4.158, 3.921], [-11.762, 4.158, 3.921], [-7.841, 4.158, 3.921], [-0.007, -0.032, 5.899], [-15.684, -0.028, 5.906], [-11.766, 0.037, 5.858], [-7.836, 0.038, 5.858], [-3.928, -0.027, 5.91], [-1.979, 1.357, 5.883], [-17.632, 1.352, 5.877], [-13.735, 1.396, 5.886], [-9.799, 1.415, 5.888], [-5.869, 1.405, 5.898], [-19.609, 3.989, 7.772], [-11.758, 4.22, 7.815], [-9.797, 2.866, 7.813], [-7.839, 4.233, 7.821], [-13.712, 2.819, 7.829], [-15.691, 4.142, 7.898], [-5.899, 2.816, 7.858], [-3.927, 4.155, 7.911], [-17.627, 2.679, 7.874], [-1.994, 2.685, 7.882], [-11.721, 0.139, 9.722], [-7.884, 0.161, 9.726], [-19.608, 5.254, 9.746], [-17.71, 1.193, 9.774], [-13.702, 1.457, 9.782], [-1.899, 1.198, 9.784], [-9.808, 1.578, 9.81], [-15.642, 5.553, 9.869], [-3.981, 5.578, 9.882], [-5.914, 1.508, 9.864], [-7.953, 4.594, 11.77], [-11.619, 4.634, 11.8], [-19.595, 4.149, 11.9], [-13.496, 2.723, 11.897], [-9.801, 2.847, 11.896], [-6.128, 2.819, 11.915], [-18.341, 1.942, 11.944], [-1.231, 1.936, 11.946], [-4.165, 4.519, 11.988], [-15.464, 4.527, 11.996], [-9.785, 0.587, 13.988], [-6.476, 0.602, 14.012], [-13.099, 0.586, 14.031], [-3.219, 0.643, 14.082], [-19.588, 0.62, 14.077], [-16.356, 0.65, 14.092], [-8.113, 3.305, 14.081], [-11.461, 3.305, 14.087], [-17.917, 3.445, 14.118], [-1.658, 3.442, 14.118], [-4.853, 3.36, 14.213], [-14.727, 3.366, 14.22], [-9.787, 4.268, 15.728], [-8.151, 5.202, 15.736], [-11.424, 5.201, 15.74], [-8.152, 1.482, 15.743], [-11.422, 1.481, 15.746], [-9.788, 2.414, 15.748], [-19.588, 2.49, 15.791], [-6.52, 4.29, 15.771], [-13.055, 4.287, 15.776], [-19.588, 4.324, 15.801], [-1.614, 5.265, 15.802], [-17.962, 5.265, 15.805], [-1.607, 1.56, 15.803], [-17.967, 1.561, 15.806], [-4.88, 1.506, 15.798], [-4.879, 5.237, 15.798], [-13.064, 2.421, 15.789], [-14.694, 1.508, 15.803], [-14.698, 5.237, 15.805], [-6.513, 2.422, 15.789], [-3.231, 2.464, 15.815], [-16.344, 2.466, 15.821], [-3.246, 4.331, 15.817], [-16.329, 4.331, 15.821], [-14.687, 3.376, 17.563], [-13.05, 0.59, 17.539], [-17.962, 3.395, 17.569], [-16.326, 0.614, 17.566], [-1.611, 3.395, 17.566], [-19.588, 0.628, 17.565], [-4.888, 3.378, 17.557], [-3.248, 0.615, 17.56], [-8.159, 3.36, 17.52], [-6.526, 0.591, 17.534], [-11.416, 3.358, 17.523], [-9.788, 0.58, 17.51], [-13.05, 4.291, 19.3], [-11.418, 1.516, 19.289], [-16.32, 4.301, 19.32], [-14.685, 1.522, 19.311], [-19.586, 4.308, 19.325], [-17.954, 1.533, 19.325], [-3.25, 4.304, 19.314], [-1.615, 1.534, 19.321], [-6.523, 4.294, 19.294], [-4.887, 1.526, 19.304], [-9.787, 4.289, 19.284], [-8.156, 1.518, 19.285], [-13.052, 2.449, 19.3], [-11.418, 5.218, 19.29], [-16.322, 2.459, 19.32], [-14.687, 5.227, 19.312], [-19.586, 2.465, 19.326], [-17.954, 5.235, 19.324], [-3.249, 2.462, 19.313], [-1.616, 5.238, 19.32], [-6.522, 2.452, 19.294], [-4.886, 5.231, 19.305], [-9.787, 2.445, 19.284], [-8.156, 5.22, 19.286], [-14.687, 3.374, 21.071], [-13.053, 0.601, 21.063], [-17.952, 3.377, 21.084], [-16.32, 0.603, 21.082], [-1.615, 3.381, 21.078], [-19.584, 0.606, 21.085], [-4.886, 3.381, 21.06], [-3.25, 0.609, 21.072], [-8.155, 3.378, 21.048], [-6.522, 0.608, 21.054], [-11.419, 3.374, 21.052], [-9.787, 0.604, 21.049], [-13.054, 4.295, 22.823], [-11.419, 1.53, 22.815], [-16.321, 4.29, 22.845], [-14.688, 1.52, 22.835], [-19.582, 4.292, 22.848], [-17.951, 1.519, 22.85], [-3.248, 4.3, 22.828], [-1.612, 1.524, 22.839], [-6.52, 4.308, 22.812], [-4.885, 1.533, 22.819], [-9.785, 4.306, 22.809], [-8.153, 1.536, 22.808], [-13.052, 2.456, 22.823], [-11.418, 5.232, 22.816], [-16.321, 2.448, 22.845], [-14.688, 5.222, 22.835], [-19.583, 2.45, 22.848], [-17.952, 5.219, 22.851], [-3.25, 2.461, 22.828], [-1.614, 5.226, 22.84], [-6.52, 2.466, 22.813], [-4.887, 5.236, 22.82], [-9.785, 2.464, 22.811], [-8.153, 5.238, 22.809], [-14.691, 3.365, 24.598], [-13.053, 0.606, 24.573], [-17.952, 3.356, 24.626], [-16.324, 0.59, 24.614], [-1.611, 3.367, 24.601], [-19.58, 0.591, 24.615], [-4.89, 3.391, 24.574], [-3.249, 0.61, 24.576], [-8.153, 3.402, 24.57], [-6.527, 0.626, 24.568], [-11.414, 3.388, 24.572], [-9.779, 0.624, 24.566]]}, "structure_relaxed_in_r2scan": {"lattice_angstrom": [[0.0, 5.545, 0.0], [-19.603, 0.0, 0.0], [7.52, -2.767, 42.119]], "species": ["B", "B", "B", "B", "B", "B", "B", "B", "B", "B", "B", "B", "B", "B", "B", "B", "B", "B", "B", "B", "B", "B", "B", "B", "Zr", "Zr", "Zr", "Zr", "Zr", "Zr", "Zr", "Zr", "Zr", "Zr", "Zr", "Zr", "Ge", "Ge", "Si", "Si", "Si", "Si", "Si", "Ge", "Ge", "Ge", "Si", "Ge", "Ge", "Si", "Ge", "Ge", "Ge", "Si", "Si", "Si", "Si", "Si", "Ge", "Ge", "Si", "Si", "Si", "Ge", "Ge", "Ge", "Si", "Si", "Si", "Si", "Si", "Ge", "Ge", "Ge", "Ge", "Ge", "Si", "Si", "Si", "Si", "Si", "Ge", "Ge", "Ge", "Ge", "Ge", "Si", "Si", "Si", "Si", "Si", "Ge", "Ge", "Ge", "Ge", "Ge", "Si", "Si", "Si", "Si", "Si", "Ge", "Ge", "Ge", "Ge", "Ge", "Si", "Si", "Si", "Si", "Si", "Ge", "Ge", "Ge", "Ge", "Ge", "Si", "Si", "Si", "Si", "Si", "Ge", "Ge", "Ge", "Ge", "Ge", "Si", "Si", "Si", "Si", "Si", "Ge", "Ge", "Ge", "Ge", "Ge", "Ge", "Ge", "Si", "Ge", "Si", "Ge", "Si", "Ge", "Si", "Si", "Si", "Si", "Si", "Ge", "Ge", "Ge", "Ge", "Si", "Si", "Ge", "Ge", "Ge", "Ge", "Ge", "Si", "Si", "Si", "Si", "Ge", "Ge", "Zr", "Zr", "Zr", "Zr", "Zr", "Zr", "Zr", "Zr", "Zr", "Zr", "Zr", "Zr", "B", "B", "B", "B", "B", "B", "B", "B", "B", "B", "B", "B", "B", "B", "B", "B", "B", "B", "B", "B", "B", "B", "B", "B", "Zr", "Zr", "Zr", "Zr", "Zr", "Zr", "Zr", "Zr", "Zr", "Zr", "Zr", "Zr", "B", "B", "B", "B", "B", "B", "B", "B", "B", "B", "B", "B", "B", "B", "B", "B", "B", "B", "B", "B", "B", "B", "B", "B", "Zr", "Zr", "Zr", "Zr", "Zr", "Zr", "Zr", "Zr", "Zr", "Zr", "Zr", "Zr", "B", "B", "B", "B", "B", "B", "B", "B", "B", "B", "B", "B", "B", "B", "B", "B", "B", "B", "B", "B", "B", "B", "B", "B", "Zr", "Zr", "Zr", "Zr", "Zr", "Zr", "Zr", "Zr", "Zr", "Zr", "Zr", "Zr"], "cartesian_positions_angstrom": [[-12.413, 4.327, -15.813], [-18.932, 4.325, -15.814], [-12.428, 2.464, -15.806], [-18.916, 2.462, -15.808], [-9.143, 2.415, -15.777], [-2.598, 2.412, -15.779], [-10.779, 5.229, -15.795], [-10.775, 1.498, -15.789], [-0.967, 1.495, -15.792], [-0.962, 5.226, -15.798], [-14.051, 1.556, -15.799], [-17.295, 1.555, -15.799], [-14.046, 5.267, -15.79], [-17.3, 5.266, -15.79], [-15.673, 4.322, -15.792], [-2.604, 4.276, -15.761], [-9.136, 4.278, -15.761], [-15.673, 2.492, -15.789], [-5.87, 2.405, -15.74], [-7.504, 1.469, -15.736], [-4.235, 1.468, -15.736], [-7.508, 5.196, -15.733], [-4.233, 5.196, -15.733], [-5.87, 4.259, -15.717], [-10.819, 3.354, -14.192], [-0.921, 3.35, -14.193], [-13.993, 3.432, -14.102], [-17.352, 3.43, -14.105], [-7.55, 3.298, -14.068], [-4.191, 3.296, -14.069], [-15.673, 0.622, -14.08], [-12.431, 0.634, -14.083], [-18.915, 0.633, -14.084], [-9.182, 0.597, -14.013], [-2.559, 0.596, -14.014], [-5.869, 0.58, -13.974], [-0.214, 4.506, -11.974], [-11.531, 4.504, -11.972], [-14.455, 1.943, -11.914], [-16.898, 1.942, -11.914], [-9.548, 2.82, -11.886], [-2.2, 2.825, -11.89], [-5.873, 2.864, -11.853], [-15.678, 4.18, -11.882], [-7.718, 4.568, -11.743], [-4.033, 4.571, -11.744], [-0.059, 5.568, -9.856], [-1.986, 1.506, -9.85], [-9.766, 1.503, -9.847], [-11.693, 5.566, -9.854], [-5.876, 1.58, -9.791], [-13.768, 1.208, -9.762], [-17.587, 1.209, -9.762], [-15.678, 5.294, -9.719], [-7.798, 0.156, -9.702], [-3.953, 0.157, -9.702], [-13.692, 2.701, -7.865], [-17.667, 2.702, -7.866], [-19.605, 4.161, -7.886], [-11.753, 4.159, -7.885], [-1.974, 2.819, -7.844], [-9.781, 2.818, -7.844], [-5.878, 2.877, -7.8], [-7.841, 4.233, -7.807], [-3.914, 4.234, -7.807], [-15.679, 4.005, -7.765], [-11.753, -0.018, -5.897], [-7.843, 0.042, -5.851], [-3.914, 0.042, -5.851], [-0.004, -0.018, -5.898], [-15.681, -0.023, -5.894], [-13.704, 1.359, -5.879], [-9.81, 1.404, -5.892], [-5.879, 1.418, -5.884], [-1.948, 1.405, -5.893], [-17.657, 1.36, -5.88], [-9.802, 2.772, -3.921], [-5.881, 2.772, -3.921], [-1.96, 2.772, -3.921], [-17.643, 2.772, -3.921], [-13.722, 2.772, -3.921], [-11.762, 4.158, -3.921], [-7.841, 4.158, -3.921], [-3.921, 4.158, -3.921], [0.0, 4.158, -3.921], [-15.682, 4.158, -3.921], [-7.841, 0.0, -1.96], [-3.921, 0.0, -1.96], [0.0, 0.0, -1.96], [-15.682, 0.0, -1.96], [-11.762, 0.0, -1.96], [-9.802, 1.386, -1.96], [-5.881, 1.386, -1.96], [-1.96, 1.386, -1.96], [-17.643, 1.386, -1.96], [-13.722, 1.386, -1.96], [-5.881, 2.772, 0.0], [-1.96, 2.772, 0.0], [-17.643, 2.772, 0.0], [-13.722, 2.772, 0.0], [-9.802, 2.772, 0.0], [-7.841, 4.158, 0.0], [-3.921, 4.158, 0.0], [0.0, 4.158, 0.0], [-15.682, 4.158, 0.0], [-11.762, 4.158, 0.0], [-3.921, 0.0, 1.96], [0.0, 0.0, 1.96], [-15.682, 0.0, 1.96], [-11.762, 0.0, 1.96], [-7.841, 0.0, 1.96], [-5.881, 1.386, 1.96], [-1.96, 1.386, 1.96], [-17.643, 1.386, 1.96], [-13.722, 1.386, 1.96], [-9.802, 1.386, 1.96], [-1.96, 2.772, 3.921], [-17.643, 2.772, 3.921], [-13.722, 2.772, 3.921], [-9.802, 2.772, 3.921], [-5.881, 2.772, 3.921], [-3.921, 4.158, 3.921], [0.0, 4.158, 3.921], [-15.682, 4.158, 3.921], [-11.762, 4.158, 3.921], [-7.841, 4.158, 3.921], [-0.004, -0.024, 5.893], [-15.68, -0.019, 5.896], [-11.764, 0.039, 5.853], [-7.836, 0.041, 5.852], [-3.928, -0.017, 5.898], [-1.979, 1.362, 5.882], [-17.631, 1.357, 5.878], [-13.733, 1.399, 5.885], [-9.8, 1.416, 5.883], [-5.871, 1.407, 5.895], [-19.606, 4.008, 7.767], [-11.761, 4.222, 7.806], [-9.796, 2.872, 7.798], [-7.838, 4.237, 7.811], [-13.71, 2.817, 7.828], [-15.686, 4.151, 7.88], [-5.898, 2.821, 7.848], [-3.926, 4.164, 7.89], [-17.623, 2.697, 7.862], [-1.989, 2.703, 7.87], [-11.715, 0.138, 9.706], [-7.879, 0.159, 9.709], [-19.605, 5.294, 9.724], [-17.698, 1.21, 9.761], [-13.698, 1.459, 9.795], [-1.909, 1.212, 9.77], [-9.804, 1.582, 9.794], [-15.639, 5.544, 9.854], [-3.984, 5.57, 9.86], [-5.912, 1.507, 9.855], [-7.958, 4.573, 11.752], [-11.609, 4.603, 11.776], [-19.595, 4.179, 11.888], [-13.483, 2.743, 11.89], [-9.798, 2.864, 11.862], [-6.119, 2.827, 11.896], [-18.366, 1.947, 11.92], [-1.211, 1.942, 11.922], [-4.137, 4.51, 11.98], [-15.509, 4.504, 11.986], [-9.788, 0.583, 13.988], [-6.476, 0.599, 14.024], [-13.097, 0.594, 14.037], [-3.228, 0.637, 14.092], [-19.589, 0.627, 14.088], [-16.346, 0.641, 14.097], [-8.11, 3.3, 14.079], [-11.461, 3.301, 14.086], [-17.91, 3.436, 14.112], [-1.665, 3.435, 14.113], [-4.84, 3.356, 14.202], [-14.738, 3.361, 14.202], [-9.787, 4.262, 15.731], [-8.149, 5.199, 15.746], [-11.424, 5.199, 15.75], [-8.152, 1.472, 15.748], [-11.421, 1.472, 15.752], [-9.786, 2.408, 15.754], [-19.588, 2.496, 15.798], [-6.522, 4.281, 15.773], [-13.053, 4.278, 15.776], [-19.588, 4.326, 15.802], [-1.612, 5.27, 15.8], [-17.961, 5.27, 15.8], [-1.607, 1.559, 15.808], [-17.966, 1.561, 15.81], [-4.883, 1.5, 15.8], [-4.879, 5.232, 15.805], [-13.061, 2.418, 15.791], [-14.692, 1.502, 15.804], [-14.697, 5.233, 15.812], [-6.515, 2.418, 15.788], [-3.23, 2.467, 15.816], [-16.345, 2.469, 15.82], [-3.245, 4.33, 15.823], [-16.33, 4.331, 15.826], [-14.689, 3.373, 17.562], [-13.053, 0.587, 17.538], [-17.958, 3.393, 17.567], [-16.326, 0.613, 17.566], [-1.614, 3.393, 17.564], [-19.588, 0.628, 17.561], [-4.885, 3.374, 17.559], [-3.247, 0.615, 17.562], [-8.156, 3.356, 17.523], [-6.52, 0.589, 17.536], [-11.418, 3.354, 17.525], [-9.788, 0.577, 17.508], [-13.05, 4.286, 19.303], [-11.418, 1.511, 19.291], [-16.32, 4.297, 19.322], [-14.684, 1.517, 19.311], [-19.586, 4.304, 19.322], [-17.954, 1.53, 19.322], [-3.251, 4.3, 19.318], [-1.615, 1.531, 19.32], [-6.525, 4.289, 19.298], [-4.889, 1.521, 19.305], [-9.788, 4.283, 19.288], [-8.158, 1.514, 19.289], [-13.051, 2.449, 19.302], [-11.419, 5.217, 19.289], [-16.323, 2.46, 19.324], [-14.688, 5.226, 19.312], [-19.586, 2.465, 19.324], [-17.956, 5.236, 19.325], [-3.249, 2.464, 19.318], [-1.615, 5.238, 19.321], [-6.523, 2.452, 19.296], [-4.886, 5.231, 19.304], [-9.787, 2.445, 19.286], [-8.156, 5.219, 19.287], [-14.69, 3.371, 21.069], [-13.051, 0.598, 21.062], [-17.951, 3.374, 21.083], [-16.32, 0.599, 21.08], [-1.615, 3.379, 21.076], [-19.586, 0.604, 21.085], [-4.887, 3.379, 21.061], [-3.25, 0.606, 21.07], [-8.154, 3.376, 21.046], [-6.522, 0.606, 21.055], [-11.42, 3.371, 21.051], [-9.79, 0.602, 21.048], [-13.057, 4.289, 22.821], [-11.421, 1.524, 22.81], [-16.323, 4.284, 22.842], [-14.691, 1.514, 22.829], [-19.582, 4.288, 22.843], [-17.952, 1.512, 22.844], [-3.247, 4.294, 22.826], [-1.612, 1.518, 22.834], [-6.522, 4.304, 22.811], [-4.886, 1.529, 22.813], [-9.787, 4.302, 22.809], [-8.154, 1.532, 22.809], [-13.053, 2.454, 22.82], [-11.418, 5.232, 22.808], [-16.322, 2.446, 22.844], [-14.69, 5.222, 22.829], [-19.584, 2.448, 22.845], [-17.953, 5.218, 22.846], [-3.251, 2.46, 22.826], [-1.613, 5.226, 22.836], [-6.522, 2.466, 22.809], [-4.888, 5.237, 22.812], [-9.784, 2.464, 22.807], [-8.154, 5.237, 22.807], [-14.688, 3.359, 24.594], [-13.052, 0.601, 24.569], [-17.952, 3.351, 24.625], [-16.322, 0.584, 24.607], [-1.616, 3.363, 24.596], [-19.584, 0.585, 24.609], [-4.89, 3.389, 24.568], [-3.252, 0.604, 24.571], [-8.153, 3.401, 24.57], [-6.524, 0.622, 24.566], [-11.415, 3.385, 24.564], [-9.783, 0.621, 24.564]]}}, {"contact_face": "(0001)", "contact_strains_percent": [3.1, 1.1], "area_angstrom2": 108.7, "formula": "B96Ge75Si77Zr60", "electron_barrier_eV": 0.58, "hole_barrier_eV": 0.45, "interface_energy_J_per_m2": 1.45, "k_mesh": [4, 2, 1], "largest_force_eV_per_angstrom": 0.102, "relaxation_settled": true, "thickest_mixed_layer_angstrom": 0.0, "contact_atoms": 156, "contact_atoms_over_3.6_angstrom_from_the_semiconductors": 132, "structure_from_the_learned_potential": {"lattice_angstrom": [[-7.841, 5.545, 0.0], [-3.921, -11.089, 0.0], [-3.288, 0.922, 46.099]], "species": ["B", "B", "B", "B", "B", "B", "B", "B", "B", "B", "B", "B", "B", "B", "B", "B", "B", "B", "B", "B", "B", "B", "B", "B", "Zr", "Zr", "Zr", "Zr", "Zr", "Zr", "Zr", "Zr", "Zr", "Zr", "Zr", "Zr", "Ge", "Si", "Si", "Si", "Si", "Si", "Ge", "Ge", "Ge", "Si", "Ge", "Si", "Ge", "Ge", "Si", "Ge", "Si", "Si", "Ge", "Ge", "Si", "Si", "Ge", "Si", "Ge", "Ge", "Si", "Si", "Ge", "Ge", "Si", "Si", "Ge", "Si", "Ge", "Ge", "Si", "Ge", "Ge", "Si", "Si", "Si", "Si", "Si", "Si", "Si", "Ge", "Ge", "Ge", "Ge", "Ge", "Si", "Si", "Si", "Si", "Si", "Ge", "Ge", "Ge", "Ge", "Ge", "Si", "Si", "Si", "Si", "Si", "Ge", "Ge", "Ge", "Ge", "Ge", "Si", "Si", "Si", "Si", "Si", "Ge", "Ge", "Ge", "Ge", "Ge", "Si", "Si", "Si", "Si", "Si", "Ge", "Ge", "Ge", "Ge", "Ge", "Si", "Si", "Si", "Si", "Si", "Ge", "Ge", "Ge", "Ge", "Ge", "Si", "Si", "Si", "Si", "Si", "Ge", "Ge", "Ge", "Ge", "Ge", "Si", "Ge", "Si", "Ge", "Si", "Ge", "Ge", "Si", "Ge", "Si", "Si", "Ge", "Ge", "Si", "Si", "Si", "Ge", "Ge", "Ge", "Si", "Si", "Ge", "Ge", "Si", "Si", "Ge", "Ge", "Si", "Ge", "Si", "Ge", "Si", "Ge", "Ge", "Ge", "Si", "Si", "Si", "Si", "Si", "Ge", "Zr", "Zr", "Zr", "Zr", "Zr", "Zr", "Zr", "Zr", "Zr", "Zr", "Zr", "Zr", "B", "B", "B", "B", "B", "B", "B", "B", "B", "B", "B", "B", "B", "B", "B", "B", "B", "B", "B", "B", "B", "B", "B", "B", "Zr", "Zr", "Zr", "Zr", "Zr", "Zr", "Zr", "Zr", "Zr", "Zr", "Zr", "Zr", "B", "B", "B", "B", "B", "B", "B", "B", "B", "B", "B", "B", "B", "B", "B", "B", "B", "B", "B", "B", "B", "B", "B", "B", "Zr", "Zr", "Zr", "Zr", "Zr", "Zr", "Zr", "Zr", "Zr", "Zr", "Zr", "Zr", "B", "B", "B", "B", "B", "B", "B", "B", "B", "B", "B", "B", "B", "B", "B", "B", "B", "B", "B", "B", "B", "B", "B", "B", "Zr", "Zr", "Zr", "Zr", "Zr", "Zr", "Zr", "Zr", "Zr", "Zr", "Zr", "Zr"], "cartesian_positions_angstrom": [[-5.091, -1.165, -17.794], [-4.33, -2.85, -17.793], [-2.149, 0.223, -17.786], [-6.955, -1.008, -17.782], [-7.718, 0.681, -17.781], [-4.652, -6.086, -17.776], [-5.425, -4.398, -17.777], [-3.994, 0.379, -17.778], [-2.461, -3.021, -17.78], [-1.705, -4.698, -17.776], [-2.815, -6.248, -17.772], [-10.182, -5.629, -17.768], [-1.365, -1.474, -17.771], [-8.344, -5.797, -17.762], [-6.612, 2.223, -17.765], [-10.957, -3.933, -17.759], [-4.766, 2.057, -17.762], [-7.365, 3.907, -17.76], [-4.984, -9.318, -17.758], [-8.035, -2.559, -17.756], [-7.252, -4.247, -17.754], [-5.749, -7.645, -17.754], [-9.883, -2.403, -17.754], [-7.584, -7.48, -17.749], [-3.217, -1.324, -16.134], [-0.277, 0.085, -16.12], [-3.58, -4.527, -16.117], [-5.877, 0.494, -16.11], [-8.82, -0.857, -16.095], [-6.161, -2.651, -16.093], [-9.089, -4.127, -16.066], [-6.47, -5.936, -16.055], [-8.455, 2.37, -16.064], [-3.901, -7.762, -16.053], [-2.932, 1.889, -16.053], [-5.517, 3.75, -16.043], [-1.92, -0.178, -14.0], [-8.097, -6.188, -13.894], [-10.485, -5.96, -13.887], [-4.336, -0.265, -13.893], [-5.205, -8.944, -13.875], [-7.673, 0.136, -13.862], [-10.57, -3.497, -13.84], [-2.074, -4.136, -13.843], [-6.066, -4.273, -13.84], [-4.056, -5.871, -13.824], [-5.788, 1.833, -13.761], [-1.934, -2.732, -11.882], [-7.822, -1.325, -11.874], [-7.701, 4.169, -11.849], [-5.988, -2.897, -11.844], [-4.038, -1.488, -11.824], [-9.858, -2.613, -11.743], [-5.768, -8.253, -11.705], [-7.799, -7.008, -11.682], [-3.926, -6.764, -11.596], [-5.821, 2.717, -11.585], [-7.803, 5.529, -9.869], [-9.795, -4.123, -9.856], [-3.913, -0.086, -9.85], [-1.911, -4.076, -9.847], [-1.943, 1.322, -9.852], [-7.859, -0.028, -9.833], [-7.85, -5.534, -9.805], [-5.933, -4.12, -9.781], [-5.866, 1.274, -9.724], [-3.913, -5.387, -9.717], [-5.876, -8.336, -7.89], [-7.806, 4.174, -7.866], [-9.812, -2.774, -7.856], [-7.84, -6.944, -7.854], [-3.922, -6.915, -7.851], [-1.92, -2.756, -7.848], [-3.899, -1.402, -7.846], [-7.867, -1.374, -7.842], [-5.873, 2.75, -7.829], [-5.9, -2.739, -7.832], [-3.91, -0.001, -5.889], [-7.84, -5.551, -5.889], [0.008, 0.002, -5.89], [-3.924, -5.543, -5.881], [-7.847, 0.005, -5.878], [-5.884, -4.155, -5.887], [-5.876, 1.377, -5.869], [-1.957, -4.153, -5.888], [-1.951, 1.394, -5.898], [-9.798, -4.157, -5.888], [-5.881, -8.317, -3.921], [-5.881, -2.772, -3.921], [-9.802, -2.772, -3.921], [-1.96, -2.772, -3.921], [-5.881, 2.772, -3.921], [-3.921, -1.386, -3.921], [-7.841, -6.931, -3.921], [-7.841, 4.158, -3.921], [-3.921, -6.931, -3.921], [-7.841, -1.386, -3.921], [-3.921, -5.545, -1.96], [-3.921, 0.0, -1.96], [-7.841, 0.0, -1.96], [-11.762, -5.545, -1.96], [-7.841, -5.545, -1.96], [-1.96, 1.386, -1.96], [-5.881, -4.158, -1.96], [-9.802, -4.158, -1.96], [-1.96, -4.158, -1.96], [-5.881, 1.386, -1.96], [-1.96, -2.772, 0.0], [-5.881, -8.317, 0.0], [-5.881, 2.772, 0.0], [-9.802, -2.772, 0.0], [-5.881, -2.772, 0.0], [-3.921, -6.931, 0.0], [-3.921, -1.386, 0.0], [-7.841, -1.386, 0.0], [-7.841, 4.158, 0.0], [-7.841, -6.931, 0.0], [-11.762, -5.545, 1.96], [-3.921, -5.545, 1.96], [-7.841, -5.545, 1.96], [-7.841, 0.0, 1.96], [-3.921, 0.0, 1.96], [-1.96, -4.158, 1.96], [-1.96, 1.386, 1.96], [-5.881, 1.386, 1.96], [-9.802, -4.158, 1.96], [-5.881, -4.158, 1.96], [-9.802, -2.772, 3.921], [-1.96, -2.772, 3.921], [-5.881, -2.772, 3.921], [-5.881, 2.772, 3.921], [-5.881, -8.317, 3.921], [-7.841, 4.158, 3.921], [-3.921, -6.931, 3.921], [-7.841, -6.931, 3.921], [-7.841, -1.386, 3.921], [-3.921, -1.386, 3.921], [-7.847, -0.008, 5.89], [-0.013, 0.004, 5.878], [-3.931, 0.0, 5.881], [-7.838, -5.547, 5.889], [-3.92, -5.544, 5.891], [-9.803, -4.169, 5.869], [-1.964, -4.159, 5.888], [-5.878, -4.152, 5.896], [-5.892, 1.388, 5.887], [-1.964, 1.39, 5.888], [-5.913, 2.801, 7.835], [-7.833, -6.95, 7.845], [-9.805, -2.798, 7.83], [-7.881, 4.165, 7.84], [-5.853, -8.304, 7.851], [-7.852, -1.402, 7.854], [-3.935, -1.372, 7.852], [-1.985, -2.778, 7.857], [-3.898, -6.919, 7.866], [-5.888, -2.794, 7.89], [-3.932, 0.154, 9.719], [-9.806, -4.278, 9.723], [-5.952, 1.419, 9.785], [-7.87, 0.005, 9.804], [-0.038, -0.034, 9.829], [-7.852, -5.638, 9.85], [-5.882, -4.23, 9.849], [-5.85, -9.625, 9.85], [-1.973, -4.128, 9.856], [-3.9, -5.565, 9.868], [-9.768, -2.837, 11.585], [-3.949, -1.229, 11.595], [-7.822, -1.476, 11.676], [-5.79, -2.719, 11.704], [-2.039, -2.619, 11.745], [-7.983, -7.04, 11.824], [-3.803, -6.924, 11.851], [-6.013, 2.64, 11.85], [-7.843, 4.215, 11.872], [-5.876, -8.282, 11.886], [-9.734, -3.717, 13.763], [-4.08, -0.336, 13.823], [-2.102, 1.394, 13.842], [-6.099, 1.251, 13.84], [-2.754, -3.505, 13.838], [-11.618, -5.417, 13.859], [-5.229, -3.416, 13.872], [-8.275, -5.811, 13.889], [-2.663, -5.968, 13.886], [-8.12, -0.662, 13.89], [-5.86, -5.741, 13.996], [-6.882, -3.665, 16.048], [-9.464, -1.803, 16.042], [-3.928, -2.227, 16.05], [-4.562, -8.725, 16.059], [-6.494, -0.398, 16.053], [-9.114, 1.411, 16.065], [-6.188, 2.886, 16.088], [-1.008, -0.863, 16.092], [-9.826, -5.061, 16.106], [-3.606, 1.011, 16.116], [-4.224, -5.465, 16.115], [-7.166, -6.875, 16.133], [-7.61, -1.943, 17.746], [-2.066, -2.41, 17.751], [-5.775, -2.107, 17.75], [-7.276, 1.29, 17.751], [-8.059, 2.979, 17.754], [-3.471, -7.19, 17.756], [-5.01, -3.781, 17.754], [-8.712, -3.495, 17.758], [-3.14, -3.94, 17.756], [-10.559, -3.33, 17.76], [-8.37, -0.26, 17.759], [-5.312, -7.027, 17.768], [-2.366, -5.636, 17.764], [-2.84, -0.71, 17.769], [-1.73, 0.84, 17.772], [-6.407, -8.572, 17.777], [-7.94, -5.172, 17.776], [-5.451, 1.14, 17.774], [-4.677, -0.549, 17.773], [-3.824, -10.416, 17.776], [-6.98, 4.529, 17.78], [-6.096, -5.329, 17.782], [-4.356, 2.687, 17.789], [-9.038, -6.718, 17.792], [-7.178, -6.868, 19.541], [-9.798, -5.02, 19.536], [-6.208, 2.829, 19.531], [-6.529, -0.405, 19.526], [-6.853, -3.634, 19.526], [-4.564, -8.72, 19.532], [-0.979, -0.865, 19.529], [-9.14, 1.444, 19.522], [-9.464, -1.79, 19.527], [-3.588, 0.982, 19.537], [-3.916, -2.253, 19.526], [-4.234, -5.482, 19.528], [-6.419, -8.568, 21.29], [-9.035, -6.72, 21.29], [-5.441, 1.134, 21.289], [-5.766, -2.099, 21.286], [-6.092, -5.332, 21.288], [-3.808, -10.417, 21.29], [-8.056, 2.982, 21.287], [-8.38, -0.251, 21.286], [-8.706, -3.485, 21.288], [-2.827, -0.714, 21.288], [-3.152, -3.948, 21.286], [-3.478, -7.181, 21.287], [-5.323, -7.02, 21.288], [-7.939, -5.171, 21.29], [-4.346, 2.682, 21.289], [-4.673, -0.553, 21.288], [-4.998, -3.786, 21.287], [-10.552, -3.324, 21.289], [-6.961, 4.53, 21.289], [-7.287, 1.295, 21.287], [-7.612, -1.938, 21.286], [-1.732, 0.834, 21.29], [-2.059, -2.401, 21.286], [-2.383, -5.634, 21.286], [-7.179, -6.869, 23.049], [-9.794, -5.022, 23.048], [-6.2, 2.833, 23.048], [-6.526, -0.401, 23.047], [-6.853, -3.635, 23.047], [-4.565, -8.718, 23.05], [-0.972, -0.863, 23.049], [-9.14, 1.447, 23.047], [-9.467, -1.787, 23.046], [-3.585, 0.985, 23.049], [-3.912, -2.249, 23.045], [-4.239, -5.484, 23.046], [-6.417, -8.566, 24.81], [-9.032, -6.718, 24.809], [-5.437, 1.139, 24.808], [-5.764, -2.098, 24.806], [-6.093, -5.333, 24.808], [-3.804, -10.414, 24.81], [-8.052, 2.985, 24.808], [-8.38, -0.249, 24.807], [-8.707, -3.484, 24.807], [-2.823, -0.711, 24.809], [-3.153, -3.946, 24.806], [-3.48, -7.181, 24.809], [-5.325, -7.02, 24.81], [-7.939, -5.171, 24.809], [-4.343, 2.684, 24.809], [-4.668, -0.55, 24.808], [-4.997, -3.785, 24.806], [-10.552, -3.324, 24.81], [-6.957, 4.532, 24.81], [-7.284, 1.299, 24.807], [-7.612, -1.936, 24.807], [-1.728, 0.836, 24.811], [-2.056, -2.398, 24.808], [-2.386, -5.633, 24.808], [-7.18, -6.87, 26.571], [-9.794, -5.022, 26.571], [-6.197, 2.838, 26.571], [-6.521, -0.396, 26.557], [-6.853, -3.635, 26.561], [-4.562, -8.717, 26.576], [-0.966, -0.862, 26.571], [-9.141, 1.452, 26.561], [-9.472, -1.787, 26.567], [-3.577, 0.99, 26.569], [-3.908, -2.247, 26.566], [-4.244, -5.482, 26.569]]}, "structure_relaxed_in_r2scan": {"lattice_angstrom": [[-7.841, 5.545, 0.0], [-3.921, -11.089, 0.0], [-3.284, 0.922, 46.098]], "species": ["B", "B", "B", "B", "B", "B", "B", "B", "B", "B", "B", "B", "B", "B", "B", "B", "B", "B", "B", "B", "B", "B", "B", "B", "Zr", "Zr", "Zr", "Zr", "Zr", "Zr", "Zr", "Zr", "Zr", "Zr", "Zr", "Zr", "Ge", "Si", "Si", "Si", "Si", "Si", "Ge", "Ge", "Ge", "Si", "Ge", "Si", "Ge", "Ge", "Si", "Ge", "Si", "Si", "Ge", "Ge", "Si", "Si", "Ge", "Si", "Ge", "Ge", "Si", "Si", "Ge", "Ge", "Si", "Si", "Ge", "Si", "Ge", "Ge", "Si", "Ge", "Ge", "Si", "Si", "Si", "Si", "Si", "Si", "Si", "Ge", "Ge", "Ge", "Ge", "Ge", "Si", "Si", "Si", "Si", "Si", "Ge", "Ge", "Ge", "Ge", "Ge", "Si", "Si", "Si", "Si", "Si", "Ge", "Ge", "Ge", "Ge", "Ge", "Si", "Si", "Si", "Si", "Si", "Ge", "Ge", "Ge", "Ge", "Ge", "Si", "Si", "Si", "Si", "Si", "Ge", "Ge", "Ge", "Ge", "Ge", "Si", "Si", "Si", "Si", "Si", "Ge", "Ge", "Ge", "Ge", "Ge", "Si", "Si", "Si", "Si", "Si", "Ge", "Ge", "Ge", "Ge", "Ge", "Si", "Ge", "Si", "Ge", "Si", "Ge", "Ge", "Si", "Ge", "Si", "Si", "Ge", "Ge", "Si", "Si", "Si", "Ge", "Ge", "Ge", "Si", "Si", "Ge", "Ge", "Si", "Si", "Ge", "Ge", "Si", "Ge", "Si", "Ge", "Si", "Ge", "Ge", "Ge", "Si", "Si", "Si", "Si", "Si", "Ge", "Zr", "Zr", "Zr", "Zr", "Zr", "Zr", "Zr", "Zr", "Zr", "Zr", "Zr", "Zr", "B", "B", "B", "B", "B", "B", "B", "B", "B", "B", "B", "B", "B", "B", "B", "B", "B", "B", "B", "B", "B", "B", "B", "B", "Zr", "Zr", "Zr", "Zr", "Zr", "Zr", "Zr", "Zr", "Zr", "Zr", "Zr", "Zr", "B", "B", "B", "B", "B", "B", "B", "B", "B", "B", "B", "B", "B", "B", "B", "B", "B", "B", "B", "B", "B", "B", "B", "B", "Zr", "Zr", "Zr", "Zr", "Zr", "Zr", "Zr", "Zr", "Zr", "Zr", "Zr", "Zr", "B", "B", "B", "B", "B", "B", "B", "B", "B", "B", "B", "B", "B", "B", "B", "B", "B", "B", "B", "B", "B", "B", "B", "B", "Zr", "Zr", "Zr", "Zr", "Zr", "Zr", "Zr", "Zr", "Zr", "Zr", "Zr", "Zr"], "cartesian_positions_angstrom": [[-5.099, -1.171, -17.79], [-4.339, -2.855, -17.774], [-2.161, 0.218, -17.784], [-6.969, -1.006, -17.778], [-7.726, 0.675, -17.778], [-4.663, -6.092, -17.771], [-5.433, -4.408, -17.775], [-4.005, 0.375, -17.784], [-2.465, -3.029, -17.77], [-1.715, -4.704, -17.764], [-2.822, -6.253, -17.766], [-10.192, -5.632, -17.766], [-1.374, -1.475, -17.778], [-8.347, -5.803, -17.771], [-6.619, 2.223, -17.766], [-10.963, -3.941, -17.772], [-4.773, 2.054, -17.765], [-7.375, 3.908, -17.762], [-4.992, -9.323, -17.777], [-8.042, -2.564, -17.755], [-7.26, -4.254, -17.757], [-5.756, -7.651, -17.762], [-9.89, -2.41, -17.755], [-7.592, -7.485, -17.75], [-3.236, -1.328, -16.115], [-0.297, 0.087, -16.114], [-3.597, -4.532, -16.099], [-5.887, 0.485, -16.104], [-8.828, -0.871, -16.061], [-6.172, -2.655, -16.1], [-9.089, -4.128, -16.05], [-6.491, -5.952, -16.022], [-8.453, 2.365, -16.025], [-3.912, -7.778, -16.061], [-2.928, 1.873, -16.028], [-5.519, 3.75, -16.046], [-1.916, -0.17, -13.942], [-8.148, -6.194, -13.901], [-10.552, -5.995, -13.884], [-4.355, -0.268, -13.883], [-5.207, -8.907, -13.867], [-7.64, 0.101, -13.851], [-10.541, -3.492, -13.828], [-2.065, -4.146, -13.834], [-5.947, -4.251, -13.876], [-3.994, -5.942, -13.836], [-5.763, 1.868, -13.781], [-1.948, -2.744, -11.864], [-7.793, -1.341, -11.862], [-7.727, 4.167, -11.839], [-5.96, -2.924, -11.827], [-4.043, -1.472, -11.808], [-9.854, -2.613, -11.722], [-5.771, -8.229, -11.697], [-7.804, -6.975, -11.676], [-3.915, -6.753, -11.583], [-5.825, 2.729, -11.578], [-7.811, 5.537, -9.857], [-9.794, -4.124, -9.838], [-3.912, -0.07, -9.833], [-1.914, -4.081, -9.827], [-1.946, 1.337, -9.851], [-7.856, -0.027, -9.822], [-7.853, -5.532, -9.781], [-5.936, -4.129, -9.761], [-5.867, 1.283, -9.725], [-3.914, -5.384, -9.697], [-5.882, -8.331, -7.884], [-7.811, 4.177, -7.861], [-9.812, -2.77, -7.848], [-7.847, -6.946, -7.844], [-3.927, -6.918, -7.844], [-1.921, -2.752, -7.839], [-3.897, -1.399, -7.841], [-7.87, -1.373, -7.836], [-5.878, 2.752, -7.826], [-5.899, -2.731, -7.83], [-3.912, 0.0, -5.886], [-7.84, -5.549, -5.885], [0.008, 0.004, -5.887], [-3.924, -5.542, -5.879], [-7.848, 0.006, -5.876], [-5.885, -4.152, -5.888], [-5.879, 1.379, -5.868], [-1.958, -4.153, -5.885], [-1.954, 1.395, -5.896], [-9.8, -4.156, -5.884], [-5.881, -8.317, -3.921], [-5.881, -2.772, -3.921], [-9.802, -2.772, -3.921], [-1.96, -2.772, -3.921], [-5.881, 2.772, -3.921], [-3.921, -1.386, -3.921], [-7.841, -6.931, -3.921], [-7.841, 4.158, -3.921], [-3.921, -6.931, -3.921], [-7.841, -1.386, -3.921], [-3.921, -5.545, -1.96], [-3.921, 0.0, -1.96], [-7.841, 0.0, -1.96], [-11.762, -5.545, -1.96], [-7.841, -5.545, -1.96], [-1.96, 1.386, -1.96], [-5.881, -4.158, -1.96], [-9.802, -4.158, -1.96], [-1.96, -4.158, -1.96], [-5.881, 1.386, -1.96], [-1.96, -2.772, 0.0], [-5.881, -8.317, 0.0], [-5.881, 2.772, 0.0], [-9.802, -2.772, 0.0], [-5.881, -2.772, 0.0], [-3.921, -6.931, 0.0], [-3.921, -1.386, 0.0], [-7.841, -1.386, 0.0], [-7.841, 4.158, 0.0], [-7.841, -6.931, 0.0], [-11.762, -5.545, 1.96], [-3.921, -5.545, 1.96], [-7.841, -5.545, 1.96], [-7.841, 0.0, 1.96], [-3.921, 0.0, 1.96], [-1.96, -4.158, 1.96], [-1.96, 1.386, 1.96], [-5.881, 1.386, 1.96], [-9.802, -4.158, 1.96], [-5.881, -4.158, 1.96], [-9.802, -2.772, 3.921], [-1.96, -2.772, 3.921], [-5.881, -2.772, 3.921], [-5.881, 2.772, 3.921], [-5.881, -8.317, 3.921], [-7.841, 4.158, 3.921], [-3.921, -6.931, 3.921], [-7.841, -6.931, 3.921], [-7.841, -1.386, 3.921], [-3.921, -1.386, 3.921], [-7.846, -0.005, 5.886], [-0.012, 0.004, 5.876], [-3.93, 0.001, 5.879], [-7.838, -5.545, 5.886], [-3.918, -5.542, 5.888], [-9.806, -4.167, 5.868], [-1.965, -4.157, 5.884], [-5.881, -4.151, 5.895], [-5.891, 1.391, 5.887], [-1.964, 1.39, 5.885], [-5.909, 2.812, 7.829], [-7.828, -6.946, 7.84], [-9.808, -2.794, 7.826], [-7.879, 4.17, 7.836], [-5.851, -8.299, 7.838], [-7.857, -1.404, 7.844], [-3.936, -1.375, 7.844], [-1.981, -2.772, 7.847], [-3.9, -6.914, 7.86], [-5.892, -2.788, 7.884], [-3.928, 0.16, 9.697], [-9.802, -4.264, 9.723], [-5.95, 1.413, 9.758], [-7.867, 0.01, 9.781], [-0.029, -0.028, 9.821], [-7.846, -5.617, 9.832], [-5.88, -4.211, 9.85], [-5.848, -9.626, 9.827], [-1.967, -4.125, 9.838], [-3.903, -5.554, 9.856], [-9.761, -2.82, 11.577], [-3.932, -1.209, 11.582], [-7.821, -1.435, 11.674], [-5.788, -2.687, 11.695], [-2.03, -2.613, 11.721], [-7.981, -7.019, 11.807], [-3.819, -6.925, 11.837], [-5.978, 2.619, 11.824], [-7.811, 4.203, 11.86], [-5.884, -8.289, 11.863], [-9.705, -3.682, 13.78], [-4.02, -0.401, 13.838], [-2.088, 1.4, 13.834], [-5.976, 1.294, 13.872], [-2.718, -3.491, 13.827], [-11.581, -5.445, 13.85], [-5.225, -3.361, 13.866], [-8.297, -5.817, 13.88], [-2.727, -5.994, 13.884], [-8.167, -0.656, 13.899], [-5.86, -5.711, 13.944], [-6.866, -3.676, 16.027], [-9.459, -1.799, 16.045], [-3.931, -2.238, 16.062], [-4.55, -8.731, 16.026], [-6.507, -0.411, 16.02], [-9.104, 1.412, 16.046], [-6.192, 2.885, 16.1], [-1.005, -0.879, 16.059], [-9.826, -5.065, 16.102], [-3.612, 1.008, 16.1], [-4.236, -5.463, 16.114], [-7.176, -6.878, 16.111], [-7.61, -1.944, 17.748], [-2.066, -2.414, 17.753], [-5.775, -2.111, 17.76], [-7.278, 1.286, 17.756], [-8.06, 2.977, 17.754], [-3.472, -7.186, 17.76], [-5.011, -3.782, 17.774], [-8.711, -3.496, 17.764], [-3.139, -3.946, 17.77], [-10.558, -3.326, 17.765], [-8.364, -0.262, 17.769], [-5.314, -7.025, 17.777], [-2.368, -5.636, 17.764], [-2.84, -0.712, 17.764], [-1.733, 0.836, 17.763], [-6.404, -8.578, 17.769], [-7.944, -5.174, 17.782], [-5.451, 1.132, 17.774], [-4.681, -0.552, 17.771], [-3.823, -10.419, 17.777], [-6.987, 4.533, 17.778], [-6.1, -5.332, 17.782], [-4.358, 2.686, 17.772], [-9.038, -6.72, 17.789], [-7.181, -6.874, 19.533], [-9.801, -5.024, 19.538], [-6.205, 2.831, 19.531], [-6.53, -0.404, 19.528], [-6.854, -3.638, 19.525], [-4.57, -8.721, 19.527], [-0.978, -0.866, 19.525], [-9.136, 1.446, 19.524], [-9.462, -1.792, 19.527], [-3.59, 0.983, 19.533], [-3.916, -2.25, 19.529], [-4.236, -5.486, 19.526], [-6.42, -8.57, 21.289], [-9.035, -6.722, 21.288], [-5.441, 1.133, 21.289], [-5.767, -2.103, 21.287], [-6.093, -5.334, 21.287], [-3.808, -10.419, 21.29], [-8.055, 2.981, 21.288], [-8.381, -0.254, 21.285], [-8.709, -3.488, 21.288], [-2.829, -0.715, 21.289], [-3.152, -3.948, 21.288], [-3.48, -7.183, 21.284], [-5.325, -7.02, 21.292], [-7.942, -5.173, 21.29], [-4.348, 2.683, 21.29], [-4.675, -0.553, 21.286], [-5.002, -3.787, 21.285], [-10.556, -3.325, 21.287], [-6.964, 4.53, 21.288], [-7.288, 1.295, 21.286], [-7.616, -1.939, 21.287], [-1.736, 0.832, 21.288], [-2.062, -2.403, 21.284], [-2.386, -5.636, 21.286], [-7.181, -6.871, 23.049], [-9.797, -5.024, 23.05], [-6.201, 2.832, 23.05], [-6.529, -0.404, 23.047], [-6.854, -3.636, 23.047], [-4.568, -8.718, 23.05], [-0.972, -0.865, 23.05], [-9.143, 1.447, 23.047], [-9.467, -1.789, 23.046], [-3.586, 0.983, 23.05], [-3.914, -2.25, 23.048], [-4.24, -5.486, 23.047], [-6.419, -8.568, 24.81], [-9.033, -6.723, 24.809], [-5.439, 1.135, 24.809], [-5.767, -2.101, 24.809], [-6.096, -5.335, 24.808], [-3.806, -10.417, 24.812], [-8.055, 2.982, 24.81], [-8.381, -0.253, 24.807], [-8.707, -3.486, 24.808], [-2.826, -0.713, 24.812], [-3.155, -3.949, 24.807], [-3.481, -7.182, 24.808], [-5.328, -7.022, 24.814], [-7.941, -5.172, 24.811], [-4.348, 2.682, 24.812], [-4.671, -0.551, 24.804], [-5.002, -3.786, 24.808], [-10.556, -3.326, 24.811], [-6.961, 4.53, 24.811], [-7.288, 1.296, 24.807], [-7.615, -1.938, 24.808], [-1.732, 0.834, 24.811], [-2.061, -2.4, 24.81], [-2.39, -5.634, 24.809], [-7.182, -6.869, 26.568], [-9.796, -5.023, 26.57], [-6.199, 2.833, 26.57], [-6.527, -0.404, 26.564], [-6.855, -3.636, 26.564], [-4.561, -8.716, 26.572], [-0.968, -0.867, 26.57], [-9.147, 1.447, 26.558], [-9.472, -1.788, 26.564], [-3.581, 0.985, 26.571], [-3.915, -2.251, 26.57], [-4.245, -5.485, 26.573]]}}], "notes_on_the_results": {"notes": ["the search could add or remove atoms at the chemical potentials given, as if from a reservoir, and the interface energy includes what that gained; had the two crystals been their only source, with pure elements left over, the same cells would give 2.82 J/m², or less if those elements reacted in turn"]}, "run_times": ["structure search with the learned potential PET-MAD, 9 runs (154 to 308 atoms): 734 to 1,429 s each on 16 vCPUs (AMD EPYC, Intel Xeon).", "r²SCAN relaxation in our DFT code (234 atoms): 319 s on 16 vCPUs (AMD EPYC).", "r²SCAN single point in our DFT code (234 atoms): 536 s on 60 vCPUs (Intel Xeon).", "r²SCAN relaxation in our DFT code, 2 runs (286 to 308 atoms): 342 to 625 s each on 60 vCPUs (AMD EPYC, Intel Xeon).", "r²SCAN single point in our DFT code, 2 runs (286 to 308 atoms): 209 to 464 s each on 60 vCPUs (AMD EPYC)."]}